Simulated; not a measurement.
{"formula": "ZrIr", "space_group": "Cmcm", "property": "relaxed structure and formation energy", "method": {"name": "r²SCAN", "program": "our DFT code", "known_error": "On alloys and other crystals with few anions or none in our tests, it missed measured formation enthalpies by 0.05 eV per atom and volumes by 1.5% on average. Its competing phases and elements may have used any of our builds. Put on one zero, their energies agreed within 0.13 meV per atom in nine of ten, but about one magnetic run in fifty ended in another state."}, "notes": ["A learned potential took the relaxation's first steps, and DFT finished it. No distortion of lower symmetry was looked for, except any that an order of spins or orbitals brings, so the crystal may be unstable against one.", "The values with spin–orbit coupling rest on a further run, with no atom moved. All the others leave it out. In our tests on six compounds, our DFT code and VASP differed by 0.01 eV per atom on average in the coupling's effect on the formation energy.", "The hull is built from a list of measured and predicted phases of these elements, in the same method. Most of those were relaxed by a learned potential and then loosely by DFT, which in a few left the potential's cell as it was.", "In our tests the cohesive energies of 22 transition metals missed by 0.4 eV per atom on average, and a compound carries its elements' errors in proportion.", "The states at the Fermi level are averaged over about 0.1 eV.", "A label such as Zr1 counts that element's sites, in the structure's order.", "The formation energy is relative to ω-Zr (lower in r²SCAN than its usual form) and fcc Ir.", "The relaxed crystal is itself among the listed phases, one from the Materials Project."], "caution": "Some of these results are doubtful; see the notes after them.", "values": {"formation_energy_eV_per_atom": -0.972, "energy_above_hull_meV_per_atom": 0, "cohesive_energy_eV_per_atom": 7.38, "band_gap_eV": 0.0, "states_at_fermi_level_per_eV_per_atom": 0.33, "unenhanced_sommerfeld_coefficient_mJ_per_K2_per_mol_of_atoms": 0.78, "density_g_per_cm3": 12.86, "volume_Å3_per_atom": 18.3, "magnetic_order": "none", "formation_energy_with_spin_orbit_eV_per_atom": -0.957, "band_gap_with_spin_orbit_eV": 0.0, "states_at_fermi_level_with_spin_orbit_per_eV_per_atom": 0.34, "dimensions_of_bonding": 3, "is_polar": false, "nearest_neighbours_Å": {"Zr–Ir": 2.7}, "neighbours": {"Zr1": "8 Ir (2 at 2.71, 4 at 2.77 and 2 at 2.88 Å) and 6 Zr (2 at 3.25, 2 at 3.41 and 2 at 3.42 Å)", "Zr2": "7 Ir (1 at 2.70, 4 at 2.82 and 2 at 3.22 Å) and 8 Zr (2 at 3.41, 2 at 3.42 and 4 at 3.51 Å)", "Ir1": "8 Zr (4 at 2.77, 2 at 2.88 and 2 at 3.22 Å) and 4 Ir (2 at 3.09 and 2 at 3.11 Å)", "Ir2": "7 Zr (1 at 2.70, 2 at 2.71 and 4 at 2.82 Å) and 2 Ir at 3.09 Å"}, "lowest_mixture_of_other_formulas": [{"formula": "Zr3Ir2", "space_group": "I4/mcm", "share_of_atoms": 0.625, "formation_energy_eV_per_atom": -0.84, "structure_is_by_analogy": true}, {"formula": "ZrIr2", "space_group": "I4_1/amd", "share_of_atoms": 0.375, "formation_energy_eV_per_atom": -0.863, "structure_is_from": "Alexandria"}], "energy_above_that_mixture_meV_per_atom": -124}, "measured": ["Measured on ZrIr (Pm-3m): volume 18.26 Å³/atom (diffraction)."], "structure": {"cell": {"a": 3.412, "b": 19.725, "c": 4.35}, "sites": [["Zr", "4c", 0, 0.0611, 0.25], ["Zr", "4c", 0, 0.8049, 0.25], ["Ir", "4c", 0, 0.4435, 0.25], ["Ir", "4c", 0, 0.6679, 0.25]], "relaxed_in": "r²SCAN", "before_relaxation": {"source": "a calculated one from the Materials Project", "space_group": "Cmcm", "cell": {"a": 3.459, "b": 19.668, "c": 4.311}, "sites": [["Zr", "4c", 0, 0.0611, 0.25], ["Zr", "4c", 0, 0.805, 0.25], ["Ir", "4c", 0, 0.4436, 0.25], ["Ir", "4c", 0, 0.6675, 0.25]]}}, "notes_on_the_results": {"notes": ["Another structure of this formula, in space group Cmcm too but with its atoms arranged differently, lies 33 meV per atom above the crystal.", "Not all of this formula's structures in our list were calculated, and another may lie nearer to the crystal in energy than the one that is 33 meV per atom higher.", "No lower state came from starting with parallel spins."]}, "run_times": {"relaxation_and_ground_state": ["Our DFT code, r²SCAN single point, 5 runs (8 atoms): from 14 s (336 k-points, spin-polarised, light settings) to 21 s (640 k-points) on 4 vCPUs, summing to 91 s.", "Our DFT code, r²SCAN relaxation (8 atoms, 336 k-points, 6 steps): 16 s on 4 vCPUs (AMD EPYC 9R45).", "Our DFT code, r²SCAN relaxation (8 atoms, 640 k-points, 6 steps): 10 s on 16 vCPUs (AMD EPYC).", "Our DFT code, r²SCAN single point with band energies (8 atoms, 384 k-points, bands at 280 k-points): 35 s on 4 vCPUs (Intel Xeon Platinum 8259CL).", "Our DFT code, r²SCAN single point with density of states (8 atoms, 189 k-points, 1,512-point k-mesh for the density of states): 10 s on 4 vCPUs (AMD EPYC 9R45).", "Our DFT code, r²SCAN+SOC single point with density of states (8 atoms, 189 k-points, 1,512-point k-mesh for the density of states): 28 s on 16 vCPUs (Intel Xeon).", "Together these used 20 vCPU-minutes."]}}